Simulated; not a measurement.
{"formula": "LiF3", "space_group": "R-3m", "property": "relaxed structure and formation energy", "method": {"name": "r²SCAN", "program": "dft", "known_error": "On oxides and halides in our tests, it missed measured formation enthalpies by 0.07 eV per atom and volumes by 1% on average. Its competing phases and elements may have used any of our builds. Put on one zero, their energies agreed within 0.13 meV per atom in nine of ten, but about one magnetic run in fifty ended in another state."}, "notes": ["A learned potential took the relaxation's first steps, and DFT finished it. No distortion of lower symmetry was looked for, except any that an order of spins or orbitals brings, so the crystal may be unstable against one.", "The hull is built from a list of measured and predicted phases of these elements, in the same method. Most of those were relaxed by a learned potential and then loosely by DFT, which in a few left the potential's cell as it was.", "A label such as F1 counts that element's sites, in the structure's order.", "The formation energy is relative to bcc Li and F₂ molecules.", "DFT overbinds the F₃⁻ ion. In our test of the free ion, F⁻ and F₂ bind by 1.03 eV in CCSD(T), but by 1.76 in r²SCAN and 1.24 in HSE06. So a crystal that holds it can seem more stable than it is, by about that difference for each ion. In our tests on three salts of Br₃⁻ and I₃⁻, which are measured from the solid halogens, r²SCAN and HSE06 differed by under 0.1 eV, against 0.6 to 0.7 for those of F₃⁻.", "The gap of a halide in r²SCAN is typically 25 to 35% too narrow, by our tests."], "structure": {"cell": {"a": 3.082, "c": 15.765}, "sites": [["Li", "3a", 0, 0, 0], ["F", "3b", 0, 0, 0.5], ["F", "6c", 0, 0, 0.3927]], "relaxed_in": "r²SCAN", "before_relaxation": {"source": "a calculated one from the Alexandria database", "space_group": "R-3m", "cell": {"a": 3.139, "c": 15.901}, "sites": [["Li", "3a", 0, 0, 0], ["F", "3b", 0, 0, 0.5], ["F", "6c", 0, 0, 0.3924]]}}, "values": {"formation_energy_eV_per_atom": -1.508, "energy_above_hull_meV_per_atom": 102, "cohesive_energy_eV_per_atom": 2.56, "band_gap_eV": 2.53, "gap_is_direct": false, "least_direct_gap_eV": 2.75, "density_g_per_cm3": 2.46, "volume_Å3_per_atom": 10.81, "magnetic_order": "none", "dimensions_of_bonding": 3, "is_polar": false, "nearest_neighbours_Å": {"F–F": 1.69, "Li–F": 2.01}, "neighbours": {"Li": "6 F at 2.01 Å [LiF₆ octahedron, angles 80 to 100°]", "F1": "2 F at 1.69 Å (180° apart)", "F2": "1 F at 1.69 Å and 3 Li at 2.01 Å"}, "shortest_distances_of_other_pairs_Å": {"Li–Li": 3.08}, "lowest_mixture_of_other_formulas": [{"formula": "F2", "space_group": "C2/c", "share_of_atoms": 0.5, "formation_energy_eV_per_atom": -0.048, "structure_is_from": "the Materials Project"}, {"formula": "LiF", "space_group": "Fm-3m", "share_of_atoms": 0.5, "formation_energy_eV_per_atom": -3.171, "structure_is_from": "the Materials Project"}], "energy_above_that_mixture_meV_per_atom": 102}, "notes_on_the_results": {"notes": ["Through its 6 F, Li shares edges with 6 Li.", "Another structure of this formula, one built by analogy with a form of RbF₃, in space group P2_12_12_1, lies 39 meV per atom above the crystal.", "The relaxed crystal is itself among the listed phases, one from Alexandria.", "No moments survive from a start with parallel spins.", "The band gap is indirect, from a point near k = (0.21, 0, 0.44) to the zone-boundary point k = (0, 0, 1.5). The least direct gap lies at the zone-boundary point k = (0, 0, 1.5). Here k is in the reciprocal axes of the conventional cell."]}, "run_times": {"relaxation_and_ground_state": ["The learned potential PET-MAD, first guess at the structure, which DFT may not use (4 atoms): 11 s on 4 vCPUs (AMD EPYC).", "r²SCAN single point (4 atoms, 256 k-points, spin-polarised): 8 s on 4 vCPUs (Intel Xeon).", "r²SCAN relaxation, 2 runs (4 atoms): 9 s (256 k-points, 7 steps) and 10 s (864 k-points, 3 steps) on 4 vCPUs (Intel Xeon).", "r²SCAN single point with band energies, 3 runs (4 atoms, 256 k-points): from 5 s (bands at 38 k-points) to 8 s (bands at 151 k-points) on 4 vCPUs (Intel Xeon), summing to 19 s.", "Together these used 3.8 vCPU-minutes."]}}